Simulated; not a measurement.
{"formula": "VNi3Ga2", "space_group": "P4/mmm", "property": "magnetocrystalline anisotropy and orbital moments", "method": {"name": "r²SCAN with spin–orbit coupling, in the projected form, by second variation, summed by tetrahedra", "program": "dft", "known_error": "On 20 ferromagnetic metals in our tests, given their measured structures and orders, it had the measured easy direction for 16 and the anisotropy constant within a factor of two for 10, but another order can reverse its sign. r²SCAN has no unique form for spins that can tilt. On 60 random magnets with small cells, in the DFT code but with smearing, older PAW data and coarser k-meshes, the spin–orbit part in its multicollinear form, which we trust less, differed from the projected form's by a median of 21%, and had the other sign for 6. In the projected form, second variation came within 10% of self-consistent runs for 56 of the 58 of those that had both."}, "notes": ["The anisotropy is for 0 K, and includes the dipolar energy. We haven't tested the orbital moments against measurements.", "An element's sites are numbered as they come in the structure.", "The remaining notes are on the crystal's structure and ground state.", "r²SCAN can give a metal moments that are too large, or that the real one lacks, and can choose the wrong order."], "values": {"anisotropy_constant_MJ_per_m3": -0.095, "anisotropy_energy_meV_per_magnetic_atom": -0.043, "easy_plane_at_right_angles_to": "c", "direction_is_clear_of_the_k_point_error": true, "orbital_moments_μB": {"spins along c": {"V": -0.004, "Ni2": 0.029}, "spins along a": {"V": -0.002, "Ni2": 0.02}}}, "structure": {"cell": {"a": 2.786, "c": 9.275}, "sites": [["V", "1a", 0, 0, 0], ["Ni", "1d", 0.5, 0.5, 0.5], ["Ni", "2h", 0.5, 0.5, 0.1748], ["Ga", "2g", 0, 0, 0.335]], "relaxed_in": "r²SCAN", "starting_structure": "a calculated one from the Alexandria database"}, "ground_state": {"method": "r²SCAN", "program": "dft", "energy_above_hull_meV_per_atom": 56, "magnetic_order": "antiferromagnetic"}, "notes_on_the_results": {"notes": ["In the calculated order, spins are parallel out to 8.81 Å, and opposed in all of the V–V pairs at 9.28 Å and in all at 9.68 Å. The real crystal's pattern can be another.", "Spin–orbit coupling is added to the collinear state by second variation. In r²SCAN the spin moments within atomic spheres are V ±1.24, Ni2 ±0.42 μB. The magnetic atoms are taken to be those of V.", "The spins lie in the plane at right angles to c. Along c they cost 0.043 meV per magnetic atom more, so K = −0.095 MJ/m³, to within about 0.012 from the k-points and how they are summed.", "In meV per magnetic atom, the energy along a less that along c is made of +0.020 from spin–orbit coupling in second variation with smearing, −0.011 from removing the smearing and −0.052 from the dipolar fields between the atoms (without a sample's shape). Half the change in each element's spin–orbit energy is V −0.004, Ni +0.032, Ga −0.007. That splits what two elements cause together equally between them, and would add up to the first part if second order were exact. The shares leave out what removing the smearing adds, so they are at best a rough guide to which element causes the anisotropy.", "Orbital moments are means over a site's atoms, projected on orthogonalised (Löwdin) atomic orbitals, in second variation, and positive where parallel to the atom's spin.", "The dipolar part is summed over the spin density of the run without spin–orbit coupling. It leaves out each atom's field on itself, taking an atom to be all the points that lie nearest to it. With touching spheres as the atoms, it would be −0.053 meV per magnetic atom, in place of −0.052.", "In its projected form, r²SCAN sees the spin density only along the direction that is being tested, so a tilt of the spins away from that direction has no exchange field.", "The finest k-mesh has 2,704 points. The directions' energies are summed on it by tetrahedra, which have no smearing but converge more slowly with the k-mesh. The density, the spin and orbital moments and the elements' shares have a Gaussian smearing of 0.1 eV. The PAW data and the cutoff, of 528 eV, are the defaults of the DFT code."]}, "run_times": {"this_property": ["r²SCAN single point (12 atoms, 338 k-points, spin-polarised): 54 s on 4 vCPUs (Intel Xeon).", "NumPy and SciPy, dipolar sum over the spin density: 10 s on 4 vCPUs (Intel Xeon).", "r²SCAN single point with force-theorem magnetic anisotropy, continued from the converged state, 2 runs (12 atoms, 338 k-points, spin-polarised): 4.3 min and 12 min (2,704-point k-mesh for the non-self-consistent bands) on 4 vCPUs (Intel Xeon).", "Together these used 70 vCPU-minutes."]}}